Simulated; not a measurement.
{"formula": "YCuOSe", "space_group": "P4/nmm", "property": "electronic permittivity and Born charges", "method": {"name": "HSE06 perturbation theory, with the ions held, on the structure from r²SCAN", "program": "dft", "known_error": "In our tests of HSE06 on 19 crystals without moments, the electronic permittivity was typically 2% from the measured one, and at worst 35% too low."}, "notes": ["The indices and the reflectance, at normal incidence, hold well below the gap and above the vibrations, and the polarisability is by Clausius and Mossotti's relation. A single permittivity is a mean over directions, and the single index and the reflectance follow from the mean electronic permittivity. The principal indices are listed lowest first, and the birefringence is their spread.", "Tensors have x along a and y in the plane of a and b, and a Born tensor is that of the atom at its site's listed position, with a row for each direction of the field.", "The structure's stability wasn't tested in HSE06.", "The remaining notes are on the crystal's structure and ground state.", "r²SCAN puts Cu's and Ag's filled d levels too high, so such a compound's gap is typically 0.6 to 1.1 eV too narrow, and can close."], "values": {"electronic_permittivity": 6.47, "refractive_index": 2.54, "principal_refractive_indices": [2.419, 2.602, 2.602], "birefringence": 0.183, "reflectance_below_the_gap": 0.19, "electronic_polarisability_Å3_per_formula_unit": 10.1, "electronic_permittivity_tensor": [[6.77, 0, 0], [0, 6.77, 0], [0, 0, 5.85]], "born_charges_e": [{"site": "Y", "mean": 4.37, "tensor": [[4.36, 0, 0], [0, 4.36, 0], [0, 0, 4.37]]}, {"site": "Cu", "mean": 0.82, "tensor": [[0.92, 0, 0], [0, 0.92, 0], [0, 0, 0.63]]}, {"site": "O", "mean": -3.03, "tensor": [[-2.89, 0, 0], [0, -2.89, 0], [0, 0, -3.29]]}, {"site": "Se", "mean": -2.16, "tensor": [[-2.39, 0, 0], [0, -2.39, 0], [0, 0, -1.71]]}]}, "structure": {"origin_choice": 2, "cell": {"a": 3.872, "c": 8.737}, "sites": [["Y", "2c", 0.25, 0.25, 0.3723], ["Cu", "2a", 0.75, 0.25, 0], ["O", "2b", 0.75, 0.25, 0.5], ["Se", "2c", 0.25, 0.25, 0.8185]], "relaxed_in": "r²SCAN", "starting_structure": "a calculated one from the Materials Cloud three-dimensional crystals database, as copied in the data set Massive Atomic Diversity"}, "ground_state": {"method": "r²SCAN", "program": "dft", "energy_above_hull_meV_per_atom": 13, "magnetic_order": "none"}, "run_times": {"this_property": ["HSE06 single point (8 atoms, 32 k-points): 10 s on 16 vCPUs (AMD EPYC).", "HSE06 DFPT permittivity and Born charges with their ground state (8 atoms, 32 k-points, 400-point k-mesh for the field's response in a reduced basis, 18-point k-mesh for the exact exchange in that response): 4.3 min on 32 vCPUs (AMD EPYC).", "Together these used 2.4 vCPU-hours."]}}